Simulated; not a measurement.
{"formula": "RhPt2Cu", "space_group": "P4/mmm", "property": "plasma frequency and Fermi velocity", "method": {"name": "r²SCAN", "program": "The DFT code and BoltzTraP2 26.3.1", "known_error": "In our tests on 28 metals, its plasma frequencies missed the measured ones by 13% in the median and were mostly too high, most of all in the magnets Fe and FeSn, at 1.7 and 2.6 times the measured."}, "notes": ["BoltzTraP2 interpolated the bands from 5679 irreducible k-points. The sums over the Fermi surface are at 300 K, without spin–orbit coupling. The plasma frequency is Drude's, unscreened. All electrons are taken to have one mean free path λ, which isn't calculated. Correlations that make electrons heavier are left out."], "structure": {"cell": {"a": 3.829, "c": 3.831}, "sites": [["Rh", "1a", 0, 0, 0], ["Pt", "2e", 0, 0.5, 0.5], ["Cu", "1c", 0.5, 0.5, 0]], "relaxed_in": "r²SCAN", "starting_structure": "a calculated one from the Alexandria database"}, "values": {"plasma_frequency_eV": 6.37, "rms_fermi_velocity_1e5_m_per_s": 5.49, "resistivity_times_mean_free_path_1e-16_ohm_m2": 7.09, "lowest_plasma_frequency_eV": 6.22, "highest_plasma_frequency_eV": 6.44, "resistivity_times_mean_free_path_along_best_axis_1e-16_ohm_m2": 7.03, "resistivity_times_mean_free_path_along_worst_axis_1e-16_ohm_m2": 7.24}, "ground_state": {"method": "r²SCAN", "program": "dft", "energy_above_hull_meV_per_atom": 40, "magnetic_order": "none"}, "notes_on_the_results": {"notes": ["The plasma frequency is 6.44 eV in the ab plane and 6.22 along c, with a root mean square of 6.37. On their own k-mesh, these sums have 0.72 states per eV and atom at the Fermi level.", "The resistivity times λ is 7.03 × 10⁻¹⁶ Ω m² in the ab plane and 7.24 along c, with a harmonic mean of 7.09.", "The remaining notes are on the crystal's structure and ground state.", "The crystal lies 40 meV per atom above another structure of this formula, one from Alexandria in space group Cmmm."]}, "run_times": {"this_property": ["r²SCAN single point with band energies, 7 runs (4 atoms, 700 k-points): from 10 s (bands at 135 k-points) to 21 s (bands at 320 k-points) on 4 vCPUs (Intel Xeon), summing to 1.9 min.", "r²SCAN single point with band energies, 6 runs (4 atoms, 700 k-points): from 5 s (bands at 1,420 k-points) to 9 s (bands at 1,419 k-points) on 16 vCPUs (Intel Xeon), summing to 47 s.", "BoltzTraP2, band interpolation and Boltzmann transport, 4 runs (4 atoms, 7 bands): from 7 s (135 irreducible k-points) to 39 s (2,119 irreducible k-points) on 4 vCPUs (AMD EPYC), summing to 69 s.", "BoltzTraP2, band interpolation and Boltzmann transport (4 atoms, 7 bands, 5,679 irreducible k-points): 2.8 min on 32 vCPUs (AMD EPYC).", "Together these used 1.9 vCPU-hours."]}}